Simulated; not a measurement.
{"formula": "AlSiTe3", "space_group": "P-31m", "property": "Seebeck coefficient against doping and temperature", "of": {"carriers": "electrons"}, "method": {"name": "Boltzmann equation at a constant relaxation time, on r²SCAN's bands with spin–orbit coupling and without rVV10", "program": "The DFT code and BoltzTraP2 26.3.1", "known_error": "In our only tests with gaps over 1 eV in r²SCAN, on three oxides and TiCoSb, whose gaps reach 2.2 eV, it fell short of all 14 measured coefficients, typically by a third."}, "notes": ["Each mass is that of one parabolic band with as many electrons and the same conductivity or Seebeck coefficient.", "The values without an axis are for grains of all orientations side by side.", "While one sign of carrier conducts, the coefficient depends on how the relaxation time changes with energy, and not on its length. The second set of values has scattering in proportion to the density of states, which in doped crystals missed measurements by more, nearly always falling short, and sometimes had the wrong sign.", "Doping only moves the Fermi level in the static crystal's bands, which is crude at 10²¹ per cm³. Phonon drag and polarons are left out, and whether the crystal can be so doped or so heated isn't calculated.", "The remaining notes are on the crystal's structure and ground state.", "The gap in r²SCAN+rVV10 is typically 20 to 30% too narrow, by our tests.", "With spin–orbit coupling a gap in r²SCAN+rVV10 is usually too narrow, so it needn't be nearer the real one than the gap without."], "structure": {"cell": {"a": 6.863, "c": 7.15}, "sites": [["Al", "2c", "1/3", "2/3", 0], ["Si", "2e", 0, 0, 0.1595], ["Te", "6k", 0.3541, 0, 0.2475]], "relaxed_in": "r²SCAN+rVV10", "starting_structure": "a calculated one from the Materials Project"}, "values": {"net_doping_per_cm3": [1e+18, 1e+19, 1e+20, 1e+21], "seebeck_coefficient_microvolt_per_K": {"300 K": [-506, -310, -137, -47], "600 K": [-610, -413, -226, -85], "900 K": [-666, -474, -281, -115]}, "seebeck_coefficient_with_scattering_by_density_of_states_microvolt_per_K": {"300 K": [-467, -270, -89, -15], "600 K": [-543, -345, -155, -31], "900 K": [-590, -397, -205, -54]}, "seebeck_coefficient_by_axis_microvolt_per_K": {"a": {"300 K": [-511, -315, -142, -50], "600 K": [-618, -420, -233, -89], "900 K": [-674, -482, -288, -119]}, "c": {"300 K": [-496, -299, -123, -35], "600 K": [-588, -391, -203, -65], "900 K": [-640, -448, -255, -93]}}, "conductivity_over_relaxation_time_1e18_per_ohm_m_s": {"300 K": [0.057, 0.57, 5.8, 52], "600 K": [0.057, 0.57, 5.6, 49], "900 K": [0.053, 0.53, 5.2, 45]}, "conductivity_over_relaxation_time_by_axis_1e18_per_ohm_m_s": {"a": {"300 K": [0.061, 0.62, 6.4, 64], "600 K": [0.064, 0.64, 6.5, 60], "900 K": [0.063, 0.62, 6.2, 56]}, "c": {"300 K": [0.048, 0.48, 4.5, 28], "600 K": [0.042, 0.41, 3.9, 26], "900 K": [0.035, 0.34, 3.3, 23]}}, "undoped_seebeck_coefficient_microvolt_per_K": {"600 K": -260, "900 K": -308}, "undoped_seebeck_coefficient_with_scattering_by_density_of_states_microvolt_per_K": {"600 K": -5, "900 K": -270}, "undoped_seebeck_coefficient_by_axis_microvolt_per_K": {"a": {"600 K": -178, "900 K": -309}, "c": {"600 K": -597, "900 K": -304}}, "undoped_conductivity_over_relaxation_time_1e18_per_ohm_m_s": {"600 K": 5.4e-05, "900 K": 0.0062}, "undoped_conductivity_over_relaxation_time_by_axis_1e18_per_ohm_m_s": {"a": {"600 K": 6.5e-05, "900 K": 0.0073}, "c": {"600 K": 3.1e-05, "900 K": 0.0039}}, "undoped_carriers_of_each_sign_per_cm3": {"600 K": 570000000000000.0, "900 K": 8e+16}, "fermi_level_above_the_conduction_band_bottom_eV": {"300 K": [-0.09, -0.03, 0.06, 0.26], "600 K": [-0.23, -0.11, 0.02, 0.25], "900 K": [-0.4, -0.23, -0.04, 0.22]}, "conductivity_mass_in_electron_masses": {"300 K": [0.49, 0.5, 0.49, 0.54], "600 K": [0.5, 0.5, 0.5, 0.58], "900 K": [0.53, 0.53, 0.54, 0.63]}, "seebeck_mass_in_electron_masses": {"300 K": [1.1, 1.1, 1.2, 1.6], "600 K": [1.2, 1.2, 1.3, 1.5], "900 K": [1.3, 1.3, 1.4, 1.4]}, "highest_power_factor_over_relaxation_time_1e10_W_per_m_K2_s": {"300 K": 13, "600 K": 39, "900 K": 63}, "doping_at_that_power_factor_per_cm3": {"300 K": 7e+20, "600 K": 5e+20, "900 K": 6e+20}, "seebeck_coefficient_at_that_power_factor_microvolt_per_K": {"300 K": -60, "600 K": -119, "900 K": -150}, "with_a_coefficient_of_at_least_100_microvolt_per_K": {"highest_power_factor_over_relaxation_time_1e10_W_per_m_K2_s": {"300 K": 12}, "doping_at_that_power_factor_per_cm3": {"300 K": 2e+20}, "seebeck_coefficient_at_that_power_factor_microvolt_per_K": {"300 K": -100}}, "gap_of_these_bands_eV": 1.23}, "ground_state": {"method": "r²SCAN+rVV10", "program": "dft", "energy_above_hull_meV_per_atom": 0, "magnetic_order": "none"}, "notes_on_the_results": {"notes": ["The bands have a gap of 1.23 eV, against a gap of 1.42 eV without spin–orbit coupling.", "Within 0.3 eV of their bottom, the conduction bands have minima at a point near k = (0.63, −0.27, 0.32) (2 valleys), at Γ (one valley, 0.06 eV higher) and at a point near k = (0.67, −0.33, 0.32) (2 valleys, 0.07 eV higher). Here k is in the reciprocal axes of the conventional cell. Valleys with a barrier of under 15 meV between them count as one. Where two bands cross, the interpolation can make the crossing look like a valley.", "The sums count the calculated bands' states within 1.2 eV of the band edges, with BoltzTraP2's limit on the Fermi function's argument (fd._FD_XMAX) set to 60. For the second set, our script finds the mean squared velocity at each energy in bins of 0.005 meV, on up to eight randomly shifted k-meshes.", "BoltzTraP2 interpolated the bands from 249 k-points that symmetry leaves distinct, and misses further points near the edges by about 2 meV. As a check, the sums were repeated with those further points in the interpolation, with other random shifts. That changes the given tables of Seebeck coefficients and conductivities by 2% or less, with a coefficient's size taken as at least 86 μV/K and at most 500.", "The undoped values hang on the gap, and the coefficient above all on the assumption that electrons and holes have the same relaxation time. At 600 and 900 K they hold only for a perfect crystal, since a real one's defects can outnumber so few carriers. At 300 K so few carriers cross the gap that they aren't given.", "The highest power factor is sought among the dopings of 10¹⁷ to 10²¹ per cm³ that give the coefficient the carriers' own sign, and leave the Fermi level within 0.5 eV of the gap. At 300 K its coefficient is under 100 μV/K in size, so the carriers' own conduction of heat would leave a poor thermoelectric."]}, "run_times": {"this_property": ["r²SCAN single point, 2 runs (10 atoms): 8 s (4×4×4 k-mesh) and 11 s (150 k-points) on 4 vCPUs (AMD EPYC).", "r²SCAN single point with band energies, 5 runs (10 atoms, 4×4×4 k-mesh): from 10 s (bands at 21 k-points) to 14 s (bands at 42 k-points) on 4 vCPUs (AMD EPYC), summing to 65 s.", "r²SCAN+SOC single point with band energies, 4 runs (10 atoms, 4×4×4 k-mesh): from 9 s (bands at 19 k-points) to 34 s (bands at 129 k-points) on 16 vCPUs, summing to 82 s.", "BoltzTraP2, band interpolation and Boltzmann transport, 2 runs (10 atoms, 10 bands): 21 s (281 irreducible k-points) and 23 s (249 irreducible k-points) on 4 vCPUs (Intel Xeon).", "BoltzTraP2, band interpolation and search for valleys (10 atoms, 10 bands, 249 irreducible k-points): 8 s on 4 vCPUs (AMD EPYC).", "Together these used 31 vCPU-minutes."]}}